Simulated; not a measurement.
{"formula": "Sc2CoPt", "space_group": "Fm-3m", "property": "plasma frequency and Fermi velocity", "method": {"name": "r²SCAN", "program": "The DFT code and BoltzTraP2 26.3.1", "known_error": "In our tests on 28 metals, its plasma frequencies missed the measured ones by 13% in the median and were mostly too high, most of all in the magnets Fe and FeSn, at 1.7 and 2.6 times the measured."}, "notes": ["BoltzTraP2 interpolated the bands from 120 irreducible k-points. The sums over the Fermi surface are at 300 K, without spin–orbit coupling. The plasma frequency is Drude's, unscreened. All electrons are taken to have one mean free path λ, which isn't calculated. Correlations that make electrons heavier are left out.", "These are the figures of the magnetic order that is given, and can change much with that order.", "The remaining notes are on the crystal's structure and ground state.", "r²SCAN can give a metal moments that are too large, or that the real one lacks, and can choose the wrong order."], "values": {"plasma_frequency_eV": 4.3, "rms_fermi_velocity_1e5_m_per_s": 6.11, "resistivity_times_mean_free_path_1e-16_ohm_m2": 17.0, "spin_polarisation_of_current_percent": 92}, "structure": {"cell": {"a": 6.456}, "sites": [["Sc", "8c", 0.25, 0.25, 0.25], ["Co", "4a", 0, 0, 0], ["Pt", "4b", 0.5, 0.5, 0.5]], "relaxed_in": "r²SCAN", "starting_structure": "a calculated one from the Materials Project"}, "ground_state": {"method": "r²SCAN", "program": "dft", "energy_above_hull_meV_per_atom": 0, "magnetic_order": "ferromagnetic"}, "notes_on_the_results": {"notes": ["The mean plasma frequency is 4.22 eV for the majority spin and 0.84 eV for the minority spin, which add in squares. In these sums the two spins have 0.29 and 0.03 states per eV and atom, with root-mean-square velocities of 6.33 and 3.70 × 10⁵ m/s. With one relaxation time, the current's spin polarisation is 92%, in favour of the majority spin."]}, "run_times": {"this_property": ["r²SCAN single point with band energies, 2 runs (4 atoms, 3,456 k-points, spin-polarised): 16 s (bands at 47 k-points) and 19 s (bands at 120 k-points) on 4 vCPUs (Intel Xeon).", "r²SCAN single point with band energies (4 atoms, 3,456 k-points, bands at 320 k-points, spin-polarised): 15 s on 16 vCPUs (AMD EPYC).", "BoltzTraP2, band interpolation and Boltzmann transport, 2 runs (4 atoms, 7 bands): 12 s (120 irreducible k-points) and 14 s (47 irreducible k-points) on 4 vCPUs (AMD EPYC).", "Together these used 8.1 vCPU-minutes."]}}